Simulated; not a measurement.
{"formula": "CsRb(O2)Cl", "space_group": "Cm", "property": "magnetic ground state among collinear orders", "method": {"name": "r²SCAN+rVV10", "program": "dft", "known_error": "On insulators without a U in our tests, it told rightly whether a magnet has a net moment or is an antiferromagnet in 124 of 135, missed measured ordered moments by 0.4 μB on average, and gave an order to 9 of 22 that really have none. Its competing phases and elements may have used any of our builds. Put on one zero, their energies agreed within 0.13 meV per atom in nine of ten, but about one magnetic run in fifty ended in another state."}, "notes": ["The moments are spins alone, and a site's is that within a sphere whose radius is about 0.4 of its atom's shortest bond.", "Where the moments lie on non-metals, the gap in r²SCAN+rVV10 can be far narrower than a hybrid functional's."], "caution": "Some of these results are doubtful; see the notes after them.", "structure": {"cell": {"a": 7.681, "b": 4.903, "c": 7.883, "beta": 107.05}, "sites": [["Cs", "2a", 0, 0, 0], ["Rb", "2a", 0.4518, 0, 0.5278], ["Cl", "2a", 0.7307, 0, 0.2815], ["O", "4b", 0.2218, 0.1357, 0.7487]], "relaxed_in": "r²SCAN+rVV10", "starting_structure": "a calculated one from the Alexandria database"}, "values": {"magnetic_order": "ferromagnetic", "kind_of_order_is_decided_in_this_method": false, "net_moment_μB_per_formula_unit": 1.0, "magnetisation_T": 0.082, "site_moments_μB": {"O": 0.32}, "list_of_orders": [{"order": "spins opposed in none of the O–O pairs at 3.57 Å, all at 4.00 Å and none at 7.77 Å", "energy_meV_per_magnetic_atom": -0.3}, {"order": "spins opposed in none of the O–O pairs at 3.57 Å, all at 4.00 Å and all at 7.77 Å", "energy_meV_per_magnetic_atom": -0.3}, {"order": "spins opposed in all of the O–O pairs at 3.57 Å, half at 4.00 Å and half at 7.77 Å", "energy_meV_per_magnetic_atom": -0.2}, {"order": "spins opposed in none of the O–O pairs at 3.57 Å, none at 4.00 Å and all at 7.77 Å", "energy_meV_per_magnetic_atom": 0.0}, {"order": "parallel spins", "energy_meV_per_magnetic_atom": 0}]}, "ground_state": {"method": "r²SCAN+rVV10", "program": "dft", "energy_above_hull_meV_per_atom": 28}, "notes_on_the_results": {"notes": ["By their coarse meshes of k-points, the list's energies can be several meV off.", "The lowest orders that were compared lie within 1 meV per magnetic atom of each other, so in this method the crystal would order only below about 10 K, if at all, unless other pairs of spins couple more strongly.", "The magnetic order is undecided, since the lowest states are too close to rank with confidence. One of them has opposed spins and no net moment, and the values are for another.", "No state is clearly lower than this one, of those found from six collinear starts. The list's distances and energies, per O, are from rougher runs with fewer k-points, on the structure relaxed from parallel spins. With the full k-points, and relaxed only where that promised a gain, the best other state lies 0.3 meV per O lower. That is so slight that parallel spins are shown by convention. The gap depends on the order: in r²SCAN+rVV10 and on the same k-points, another state, with opposed spins and no net moment, has a gap that is 0.22 eV wider. The list leaves out the state without moments, which lies at +289."]}}